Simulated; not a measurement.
{"formula": "Pb2MgSnCl8", "space_group": "P2/m", "property": "relaxed structure and formation energy", "method": {"name": "r²SCAN+rVV10", "program": "dft"}, "notes": ["A learned potential took the relaxation's first steps, and DFT finished it. No distortion of lower symmetry was looked for, except any that an order of spins or orbitals brings, so the crystal may be unstable against one.", "The values with spin–orbit coupling rest on a further run, with no atom moved. All the others leave it out. In our tests on four compounds of Pb, formation energies lay 0.12 eV per atom below measured enthalpies on average without the coupling, and 0.03 below with it.", "The hull is built from a list of measured and predicted phases of these elements, in the same method. Most of those were relaxed by a learned potential and then loosely by DFT, which in a few left the potential's cell as it was.", "Without spin–orbit coupling, which lowers free atoms of Tl, Pb, Bi and Po, the cohesive energy is too high.", "A label such as Cl1 counts that element's sites, in the structure's order.", "The formation energy is relative to fcc Pb, hcp Mg, grey Sn and Cl₂ molecules.", "Our list of phases has no other structure of this formula, so none was compared.", "Without spin–orbit coupling, the gap in r²SCAN+rVV10 of a halide of Tl or Pb is typically about 10% too narrow.", "With spin–orbit coupling a gap in r²SCAN+rVV10 is usually too narrow, so it needn't be nearer the real one than the gap without."], "structure": {"cell": {"a": 6.275, "b": 8.316, "c": 6.533, "beta": 90.15}, "sites": [["Pb", "2i", 0, 0.2371, 0], ["Mg", "1g", 0.5, 0, 0.5], ["Sn", "1h", 0.5, 0.5, 0.5], ["Cl", "2m", 0.2792, 0, 0.8213], ["Cl", "2n", 0.2512, 0.5, 0.8546], ["Cl", "4o", 0.2686, 0.2242, 0.3606]], "relaxed_in": "r²SCAN+rVV10", "before_relaxation": {"source": "a calculated one from the Alexandria database", "space_group": "P2/m", "cell": {"a": 6.42, "b": 8.46, "c": 6.669, "beta": 90.35}, "sites": [["Pb", "2i", 0, 0.2378, 0], ["Mg", "1g", 0.5, 0, 0.5], ["Sn", "1h", 0.5, 0.5, 0.5], ["Cl", "2m", 0.2587, 0, 0.8072], ["Cl", "2n", 0.2345, 0.5, 0.8374], ["Cl", "4o", 0.2856, 0.2241, 0.3456]]}}, "values": {"formation_energy_eV_per_atom": -1.518, "energy_above_hull_meV_per_atom": 76, "cohesive_energy_eV_per_atom": 3.35, "band_gap_eV": 3.15, "gap_is_direct": false, "least_direct_gap_eV": 3.43, "density_g_per_cm3": 4.1, "volume_Å3_per_atom": 28.41, "magnetic_order": "none", "formation_energy_with_spin_orbit_eV_per_atom": -1.462, "band_gap_with_spin_orbit_eV": 2.73, "least_direct_gap_with_spin_orbit_eV": 2.97, "dimensions_of_bonding": 3, "is_polar": false, "nearest_neighbours_Å": {"Mg–Cl": 2.52, "Sn–Cl": 2.8, "Pb–Cl": 2.86}, "neighbours": {"Pb": "6 Cl (2 at 2.86 and 4 at 2.89 Å) [PbCl₆ octahedron, angles 80 to 94°]", "Mg": "6 Cl (2 at 2.52 and 4 at 2.53 Å) [MgCl₆ octahedron, angles 85 to 95°]", "Sn": "6 Cl (2 at 2.80 and 4 at 2.86 Å) [SnCl₆ octahedron, angles 73 to 107°]", "Cl1": "1 Mg at 2.52 Å and 2 Pb at 2.89 Å", "Cl2": "1 Sn at 2.80 Å and 2 Pb at 2.86 Å", "Cl3": "1 Mg at 2.53 Å, 1 Sn at 2.86 Å and 1 Pb at 2.89 Å"}, "shortest_distances_of_other_pairs_Å": {"Pb–Pb": 3.94}, "lowest_mixture_of_other_formulas": [{"formula": "PbCl2", "space_group": "Pnma", "share_of_atoms": 0.5, "formation_energy_eV_per_atom": -1.464, "structure_is_from": "the Materials Project"}, {"formula": "MgCl2", "space_group": "R-3m", "share_of_atoms": 0.25, "formation_energy_eV_per_atom": -2.229, "structure_is_from": "the Materials Project"}, {"formula": "SnCl2", "space_group": "Pnma", "share_of_atoms": 0.25, "formation_energy_eV_per_atom": -1.218, "structure_is_from": "the Materials Project"}], "energy_above_that_mixture_meV_per_atom": 76}, "notes_on_the_results": {"notes": ["Through its 6 Cl, Pb shares edges with 2 Pb, and corners with 4 Mg and 4 Sn. Through its 6 Cl, Mg shares edges with 2 Sn, and corners with 8 Pb. Through its 6 Cl, Sn shares edges with 2 Mg, and corners with 8 Pb.", "No moments survive from a start with parallel spins.", "The band gap is indirect, from the zone-boundary point k = (0, 0.5, 0) to the zone-boundary point k = (0, 0, 0.5). The least direct gap lies at a point near k = (0.1, 0.5, 0.17). Here k is in the reciprocal axes of the conventional cell."], "on_the_method": {"known_error": "On compounds with a large volume per atom in our tests, it missed measured formation enthalpies by 0.06 eV per atom and volumes by 1.7% on average. Its competing phases and elements may have used any of our builds. Put on one zero, their energies agreed within 0.13 meV per atom in nine of ten, but about one magnetic run in fifty ended in another state."}}, "run_times": {"relaxation_and_ground_state": ["The learned potential PET-MAD, first guess at the structure, which DFT may not use (12 atoms): 11 s on 4 vCPUs (AMD EPYC).", "r²SCAN+rVV10 single point, 2 runs (12 atoms): 9 s (24 k-points) and 18 s (36 k-points, spin-polarised) on 4 vCPUs (Intel Xeon).", "r²SCAN+rVV10 single point (12 atoms, 108 k-points): 10 s on 16 vCPUs (Intel Xeon).", "r²SCAN+rVV10 relaxation (12 atoms, 36 k-points, 6 steps): 8 s on 16 vCPUs (Intel Xeon).", "r²SCAN+rVV10 single point with band energies, 2 runs (12 atoms, 36 k-points): 4 s (bands at 50 k-points) and 8 s (bands at 89 k-points) on 16 vCPUs.", "r²SCAN+rVV10 single point with band energies (12 atoms, 36 k-points, bands at 10 k-points): 11 s on 4 vCPUs (Intel Xeon).", "r²SCAN+rVV10+SOC single point with band energies, 2 runs (12 atoms, 24 k-points): 12 s (with a search for the band edges over many further k-points) and 15 s (bands at 13 k-points) on 16 vCPUs (Intel Xeon).", "Together these used 18 vCPU-minutes."]}}